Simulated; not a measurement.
{"formula": "TaCrP", "space_group": "Pnma", "property": "electric field gradients and quadrupole couplings", "method": {"name": "r²SCAN", "program": "dft", "known_error": "In our tests on 74 crystals, none a known magnet or with a U, 83 quadrupole couplings lay typically 10% from the measured ones, but small ones can be far off, and in four salts with nearly degenerate d orbitals Fe's Mössbauer splittings were mostly 1.6 to 3 times too large."}, "notes": ["The gradients are for atoms at rest. Vzz is the tensor's principal value of largest size. A coupling is the size of eQVzz/h, for the isotope's tabulated quadrupole moment Q (Stone, IAEA, INDC(NDS)-0833, 2021).", "Spin–orbit coupling is left out, which can move the gradients at and beside Ta. In our tests it moved some heavy elements' by next to nothing, and Bi's in Bi₂Se₃ by over half.", "The gradients are those of the magnetic state, whose order, uneven filling of the orbitals or slight distortion can give a site a gradient or an asymmetry that the structure's symmetry forbids. Where it makes a site's atoms differ, the largest is given. An NQR line leaves out the hyperfine field of that order, which would split it.", "The remaining notes are on the crystal's structure and ground state.", "r²SCAN can give a metal moments that are too large, or that the real one lacks, and can choose the wrong order."], "caution": "Some of these results are doubtful; see the notes after them.", "structure": {"cell": {"a": 6.244, "b": 3.512, "c": 7.36}, "sites": [["Ta", "4c", 0.03, 0.25, 0.1719], ["Cr", "4c", 0.1435, 0.25, 0.5614], ["P", "4c", 0.2695, 0.25, 0.8688]], "relaxed_in": "r²SCAN", "starting_structure": "a calculated one from the Materials Project"}, "values": {"sites": {"Ta": {"Vzz_1e21_V_per_m2": -8.42, "asymmetry": 0.44, "isotope": "181Ta", "quadrupole_coupling_size_MHz": 646, "highest_NQR_line_MHz": 136}, "Cr": {"Vzz_1e21_V_per_m2": 1.86, "asymmetry": 0.04, "Vzz_axis": "at 49° to its shortest bond (to P)", "isotope": "53Cr", "quadrupole_coupling_size_MHz": 6.74, "highest_NQR_line_MHz": 3.37}, "P": {"Vzz_1e21_V_per_m2": 2.06, "asymmetry": 0.21}}}, "ground_state": {"method": "r²SCAN", "program": "dft", "energy_above_hull_meV_per_atom": 0, "magnetic_order": "ferromagnetic"}, "notes_on_the_results": {"notes": ["By Löwdin's projections, Cr's d orbitals hold 5.35 electrons, and dxy + dx²−y² − (dxz + dyz)/2 − dz² is +0.07, with z along the axis of Vzz. These counts move charge from anions to cations, so they compare only between sites with like neighbours, and to about 0.03 electron. A positive imbalance makes Vzz more positive, but uneven p orbitals, which aren't counted, often outweigh it.", "At Ta and P, a coarser mesh of k-points may change the gradient by up to a quarter, or by 0.04 × 10²¹ V/m² where it is small."]}, "run_times": {"this_property": ["r²SCAN single point with electric field gradients, 2 runs (12 atoms, spin-polarised): 20 s (540 k-points) and 34 s (1,092 k-points) on 16 vCPUs (AMD EPYC).", "r²SCAN single point (12 atoms, 540 k-points, spin-polarised): 22 s on 16 vCPUs (AMD EPYC).", "Together these used 20 vCPU-minutes."]}}